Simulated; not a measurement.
{"formula": "Mn3Au7", "space_group": "C2/m", "property": "orbital make-up of the electronic states", "method": {"name": "r²SCAN, with Löwdin's projections of the states", "program": "our DFT code", "known_error": "In our tests on 61 crystals, our DFT code and VASP agreed within 0.05 eV on a centre and 1 point on a share nine times in ten, but another choice of orbitals often changes a share by 10 to 60% of itself, and typically moves a centre by 0.1 eV, or by 0.3 for an early metal's d and 0.7 for a metal's p."}, "notes": ["Our DFT code projects the states on free atoms' orbitals, made orthogonal by Löwdin's method, and our own script averages over energy, so counts and shares are approximate.", "A shell's centre is the mean energy of the middle 80% of its filled states, over all its element's atoms, and its marks are the means around their 10% and 90% points. Its count includes its share of the bonds, so a formally empty shell has one too.", "Energies are from the Fermi level, and states are counted down to −12 eV. A shell may have gaps between its marks, so its centre is a mean and needn't be a level. Weight in a distant band can pull a mark far out, and the centre too.", "Densities of states are of both spins, and are converged to about 5%, except beside narrow peaks and in dips. Those at the Fermi level are averaged over about 0.1 eV, so beside a steep edge they take in its tail.", "These states are calculated without spin–orbit coupling, which would split Au 5d.", "The remaining notes are on the crystal's structure and ground state.", "r²SCAN can give a metal moments that are too large, or that the real one lacks, and can choose the wrong order."], "caution": "Some of these results are doubtful; see the notes after them.", "values": {"filled_shells": {"Mn 3d": {"electrons_per_atom": 5.4, "centre_eV": -3.68, "lower_mark_eV": -5.7, "upper_mark_eV": -2.2}, "Au 5d": {"electrons_per_atom": 9.7, "centre_eV": -4.85, "lower_mark_eV": -6.6, "upper_mark_eV": -2.9}}, "states_at_the_fermi_level_per_eV_per_atom": 0.37, "mean_states_per_eV_per_atom_in_ranges_from_the_fermi_level": {"−1.5 to 0 eV": 0.31, "−0.3 to 0 eV": 0.35, "0 to 0.3 eV": 0.36, "0 to 1.5 eV": 0.5}, "shares_at_the_fermi_level_percent": {"Mn 3d": 26, "Au 5d": 17, "the rest": 58}, "states_at_the_fermi_level_per_eV_per_atom_of_its_element": {"Mn 3d": 0.32, "Au 5d": 0.089}}, "structure": {"cell": {"a": 14.741, "b": 4.106, "c": 5.753, "beta": 103.84}, "sites": [["Mn", "2a", 0, 0, 0], ["Mn", "4i", 0.1992, 0, 0.6118], ["Au", "2c", 0, 0, 0.5], ["Au", "4i", 0.2019, 0, 0.1184], ["Au", "4i", 0.3955, 0, 0.6898], ["Au", "4i", 0.4019, 0, 0.1939]], "relaxed_in": "r²SCAN", "starting_structure": "a calculated one from the Alexandria database"}, "ground_state": {"method": "r²SCAN", "program": "our DFT code", "energy_above_hull_meV_per_atom": 44, "magnetic_order": "antiferromagnetic"}, "notes_on_the_results": {"notes": ["Within 1.5 eV of the Fermi level the density of states, per eV and atom and averaged over about 0.1 eV, is highest (0.85) at the upper end of that range. Within 1.5 eV of the Fermi level it is lowest (0.26) at −1.35 eV.", "The rest of the states lies in shells that aren't named, such as most elements' outer s, or in no orbital, as between the atoms. At the Fermi level it is so large that the named shells are a poor description. Most metals' empty p shells aren't projected on, so their neighbours' counts and shares take in part of that weight."]}, "run_times": {"this_property": ["Our DFT code, r²SCAN single point with density of states (20 atoms, 324 k-points, 1,734-point k-mesh for the density of states, spin-polarised): 7.8 min on 16 vCPUs (Intel Xeon)."]}}